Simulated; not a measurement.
{"title": "Diffusion of Cu through RuTi, by Ti vacancies", "series": ["Cu in intermetallic compounds, on a host atom's site", "Guests in RuTi, on the Ti site"], "method": "Plane-wave PAW DFT in our DFT code, in a neutral periodic cell of the ideal crystal, of fixed size, at 0 K, with no zero-point energy or spin–orbit coupling. The learned potential PET-OMat-S 1.0 proposed starting structures, and gives none of the values. r²SCAN relaxed them with quicker settings: a 2×2×2 k-mesh, a smearing of 0.2 eV, coarser grids, larger cores for a host's late metals, and plane waves that fade out around 390 eV. r²SCAN's energies are single points at those structures, on a 5×5×5 mesh (interpolated from a coarser one) with that cutoff at 450 eV and a search for lower electronic and magnetic states, and are extrapolated from a smearing of 0.1 eV to none. PBEsol, RPBE and optB86b-vdW gave single points on the coarse mesh, with spin only where r²SCAN has moments and with those structures stretched to each one's own lattice, and take r²SCAN's correction for the mesh.", "search": "The potential found 14 forms and tried 51 paths between them. r²SCAN then made 13 relaxations, screened the saddles that could matter by single points, and made 2 climbing-image elastic bands, from bent starts. No saddle's vibrations were calculated. The search allows one vacancy, within 5.6 Å of the guest, and at most one host atom on a wrong site, so it leaves out clusters of vacancies. This is diffusion through the perfect lattice, while in a real film grain boundaries are often much faster.", "definitions": "The migration barrier is the highest saddle of the lowest path found on which the guest can travel without end, over the defect's lowest form. The pair has to travel as a whole, so the vacancy must also get round the guest, or leave it and come back. A binding energy is positive where the two attract. The activation energies are the highest saddle over the lone guest on its site, with and without the cost of making the vacancy, and hold at low temperature while few guests are paired. But where a vacancy costs less than the binding energy, most guests on these sites are paired in equilibrium, so the one with equilibrium vacancies counts from the pair, and equals the migration barrier. Clusters aren't allowed for. A guest that prefers another sort of site has to pay that difference too. A removed host atom goes to a reservoir at either of two limits. Each is where the host meets that pure element (hexagonal close-packed Ru; hexagonal close-packed Ti) or, if that comes first, where the other element's vacancies cost nothing. Each method has its own limits, which are named as in r²SCAN. These are outer bounds, which ignore antisites, the host's other compounds and any that the guest would form. A relaxation volume is by how much the defect would swell a free crystal, and directions are on the conventional cell's three axes.", "known_errors": "Against measurements, the main method's activation energies with equilibrium vacancies, taken at a pure element's chemical potential or midway between the two and not at these records' narrower limits, were 51% off on average (2.25 eV, and at worst 101% too high, for Mo in MoSi₂) for 10 cases in TiC, ZrC, NbC, NiAl, MoSi₂, TiSi₂, CoSi₂ and TiN, and 9 were too high. That misses our mark for the values. The other functionals erred alike. The cell's size and the search's limits explain a part. The rest, which wasn't tested, is probably that real samples are off stoichiometry, and diffuse by clusters of defects or along boundaries. So diffusion in a real film may be many decades faster. The barrier wasn't checked apart from the other terms. In tests, a final mesh 1.6 times as dense moved 9 barriers by 0.01 eV on average (0.4% of their size, and 0.03 eV at most), and 21 vacancies' formation energies by 0.03 eV on average (1.4% of their size, and 0.13 eV at most). Cells of twice the size moved 14 barriers by 0.09 eV on average (3.0% of their size, and 0.39 eV at most), and 12 vacancies' formation energies by 0.07 eV on average (2.3% of their size, and 0.29 eV at most). VASP in our DFT code's place moved 7 barriers by 0.01 eV on average (0.3% of their size, and 0.02 eV at most), and 4 vacancies' formation energies by 0.01 eV on average (0.3% of their size, and 0.02 eV at most). The search can miss a lower path or form. Of 53 routes that a test searched again, twice as hard and with other potentials, 4 ended with a saddle or a resting form over 0.1 eV lower, and 2 with one that much higher, by up to 23% of the barrier. Binding energies are less sure in proportion. The denser mesh moved 7 of them by 0.03 eV on average (9% of their size, and 0.06 eV at most), and the larger cells moved 10 by 0.04 eV (10%, and 0.14 eV at most).", "doubts": ["Some of these results are doubtful; see the notes after them."], "host": {"name": "RuTi", "structure": "CsCl type", "space_group": "Pm-3m (221)", "r²SCAN lattice constants, Å": [3.066, 3.066, 3.066], "r²SCAN bulk modulus, GPa": 229, "supercell": "108 sites, at least 13.01 Å from their images", "formation energy, eV per atom": {"r²SCAN": -0.85, "PBEsol": -0.75, "RPBE": -0.74, "optB86b-vdW": -0.76}, "r²SCAN mean Bader charges, e": {"Ru": -1.45, "Ti": 1.45}, "r²SCAN chemical potentials, in eV from the pure elements'": {"Ru-rich": {"Ru": 0.0, "Ti": -1.7}, "Ti-rich": {"Ru": -1.7, "Ti": 0.0}}}, "values": {"migration barrier, eV": {"r²SCAN": 2.68, "PBEsol": 2.68, "RPBE": 2.47, "optB86b-vdW": 2.62}, "vacancy's formation energy, eV": {"against pure Ti": {"r²SCAN": 3.86, "PBEsol": 3.66, "RPBE": 3.38, "optB86b-vdW": 3.44}, "Ru-rich": {"r²SCAN": 2.16, "PBEsol": 2.15, "RPBE": 1.9, "optB86b-vdW": 1.91}, "Ti-rich": {"r²SCAN": 3.86, "PBEsol": 3.66, "RPBE": 3.38, "optB86b-vdW": 3.44}}, "activation energy with equilibrium vacancies, eV": {"Ru-rich": {"r²SCAN": 5.16, "PBEsol": 5.32, "RPBE": 4.74, "optB86b-vdW": 5.01}, "Ti-rich": {"r²SCAN": 6.86, "PBEsol": 6.83, "RPBE": 6.22, "optB86b-vdW": 6.54}}, "binding energy of the lowest pair, eV": {"r²SCAN": -0.32, "PBEsol": -0.49, "RPBE": -0.37, "optB86b-vdW": -0.48}, "activation energy at a fixed concentration of vacancies, eV": {"r²SCAN": 3.0, "PBEsol": 3.17, "RPBE": 2.84, "optB86b-vdW": 3.1}, "r²SCAN binding energy of a pair 5.31 Å apart, partly with the quicker settings, eV": -0.33, "the path's highest hop that moves the guest": {"in which": "the guest moves 3.06 Å", "its top over the lowest pair, eV": {"r²SCAN": 2.0, "PBEsol": 2.13, "RPBE": 1.88, "optB86b-vdW": 2.03}}, "directions": "That barrier is for travel in all three dimensions.", "agreement": "r²SCAN, PBEsol, RPBE and optB86b-vdW put the migration barrier from 2.47 to 2.68 eV, a spread of 8% of r²SCAN's value."}, "rates": {"about": "Each is log₁₀ of a rate in s⁻¹, as ν exp(−E/kT) with that functional's energy. ν is 5.7 THz, the frequency in a sine-shaped well of the limiting hop's r²SCAN height, length and mass. That leaves out the entropy and the number of equivalent hops, which can add two or more decades, and an error of 0.1 eV is 0.75 decades at 400 °C.", "one pair's passages over the highest saddle": {"100 °C": {"r²SCAN": -23.5, "PBEsol": -23.4, "RPBE": -20.6, "optB86b-vdW": -22.6}, "400 °C": {"r²SCAN": -7.3, "PBEsol": -7.3, "RPBE": -5.7, "optB86b-vdW": -6.8}, "800 °C": {"r²SCAN": 0.2, "PBEsol": 0.2, "RPBE": 1.2, "optB86b-vdW": 0.5}}}, "the lowest form, in r²SCAN": {"form": "The guest is on a site of Ti, 0.01 Å from its centre. Empty site: Ti (4.3 Å from the guest).", "guest's nearest atoms' distances, Å": {"Ru": [2.69, 2.69, 2.7, 2.7, 2.7, 2.7, 2.71, 2.71], "Ti": [2.95, 2.95, 2.97, 2.97, 2.97, 2.98]}, "guest's Bader charge, e": -0.12, "guest's Bader volume, Å³": 12.2, "guest's moment, μB": 0.0, "relaxation volume, Å³": -9.4, "atoms around the guest (x y z from it, Å)": "Ru 1.54 1.58 1.54; Ru 1.54 -1.58 1.54; Ru 1.56 1.55 -1.57; Ru -1.57 1.55 1.56; Ru -1.57 -1.55 1.56; Ru 1.56 -1.56 -1.57; Ru -1.57 1.56 -1.57; Ru -1.57 -1.56 -1.57; Ti 0.00 2.95 0.00; Ti 0.00 -2.95 0.01; Ti 0.09 0.00 2.96; Ti 2.97 0.00 0.09; Ti -0.01 0.00 -2.97; Ti -2.98 0.00 -0.01"}, "the highest saddle, in r²SCAN": {"on a hop in which": "an atom of Ti moves 2.87 Å", "that atom's nearest atoms' distances, Å": {"Ru": [2.34, 2.34, 2.39, 2.39]}, "guest's nearest atoms' distances, Å": {"Ru": [2.68, 2.68, 2.69, 2.69, 2.71, 2.71, 2.71, 2.71], "Ti": [2.95, 2.97, 2.99, 3.0, 3.01, 3.37]}, "guest's Bader charge, e": -0.1, "guest's Bader volume, Å³": 12.4, "guest's moment, μB": 0.0, "relaxation volume, Å³": -3.9, "atoms around the guest (x y z from it, Å)": "Ru -1.53 -1.40 -1.70; Ru -1.53 -1.40 1.70; Ru 1.55 -1.54 1.56; Ru 1.55 -1.54 -1.56; Ru -1.55 1.59 1.55; Ru -1.55 1.59 -1.55; Ru 1.56 1.58 1.55; Ru 1.56 1.58 -1.55; Ti 2.95 -0.01 0.00; Ti -2.97 -0.05 0.00; Ti 0.01 2.99 0.00; Ti 0.04 0.04 3.00; Ti 0.04 0.04 -3.01; Ti -1.51 -3.01 0.00"}, "path": {"about": "Energies here are r²SCAN's with the quicker settings, over form A, which is the lowest with the final ones. These hops can be repeated without end, and each round advances the guest by 2.17 Å along [1 0 -1] on average.", "forms": {"A": {"energy, eV": 0.0, "form": "The guest is on a site of Ti, 0.01 Å from its centre. Empty site: Ti (4.3 Å from the guest)."}, "B": {"energy, eV": 0.13, "form": "The guest is on a site of Ti, 0.0 Å from its centre. Empty site: Ti (3.1 Å from the guest)."}}, "hops": [{"from": "A", "to": "B", "in which": "an atom of Ti moves 2.87 Å", "top, eV": 2.63}, {"from": "B", "to": "B", "in which": "the guest moves 3.06 Å", "top, eV": 2.0}, {"from": "B", "to": "A", "in which": "an atom of Ti moves 2.87 Å", "top, eV": 2.63}]}, "notes_on_the_results": {"doubts": ["In r²SCAN the guest and a vacancy on the Ti sites still repel by 0.33 eV when 5.31 Å apart. If that comes from the cell's size, that site's solution, binding and activation energies are off by up to as much.", "A host atom's hop limits the path, and atoms can take wrong sites well under its top. Cycles with two host atoms on wrong sites weren't tried, so the barrier is an upper bound."]}, "run_times": ["r²SCAN relaxation of the perfect supercell, in our DFT code (108 atoms): 68 s on 16 vCPUs (AMD EPYC).", "r²SCAN single points at the full cutoff, on the fine mesh with a search for lower electronic states, and on the coarse mesh, in our DFT code, 4 runs (107 to 108 atoms): 961 to 1,847 s each on 16 vCPUs (AMD EPYC).", "single points in PBEsol, RPBE, optB86b-vdW, in our DFT code, 4 runs (107 to 108 atoms): 192 to 1,206 s each on 8 vCPUs (AMD EPYC).", "relaxations of a reference crystal or molecule in each functional, in our DFT code, 8 runs (1 to 2 atoms): 6 to 13 s each on 8 vCPUs (AMD EPYC).", "a search for forms and paths with the learned potential PET-OMat-S 1.0, which only proposes structures (107 atoms): 679 s on 8 vCPUs (AMD EPYC).", "a stretch of the search for the lowest path, which is many r²SCAN relaxations and elastic bands, in our DFT code (107 atoms): 1,767 s on 16 vCPUs (AMD EPYC).", "r²SCAN single points at the full cutoff, on the fine mesh with a search for lower electronic states, and on the coarse mesh, in our DFT code, 2 runs (107 atoms): 754 to 777 s each on 32 vCPUs (AMD EPYC).", "a search for single sites' forms with the learned potential PET-OMat-S 1.0, which only proposes structures, 2 runs (107 to 108 atoms): 79 to 243 s each on 4 vCPUs (AMD EPYC).", "r²SCAN relaxations of one site, in our DFT code, 2 runs (107 to 108 atoms): 109 to 157 s each on 8 vCPUs (AMD EPYC)."]}